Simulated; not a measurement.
{"formula": "WB4", "space_group": "P6_3/mmc", "property": "the elastic constants, and the bulk, shear and Young's moduli, in HSE06+D3", "method": {"name": "small strains in HSE06, starting from the crystal as relaxed in HSE06+D3", "program": "dft", "run_in": "HSE06+D3", "as_run": ["The DFT code strained the relaxed crystal in HSE06+D3. Its stresses are corrected for a coarse k-mesh by runs of r²SCAN+rVV10. r²SCAN+rVV10 has next to no gap there, so a second coarse mesh checks that correction."], "in_general": "The crystal is relaxed in HSE06, with D3 dispersion if its ground state is in HSE06+D3 or has layers, chains or molecules, and strained slightly along each independent direction, in its magnetic order. Each cell's atoms are relaxed on a coarse k-mesh, and r²SCAN's change of stress on a fine one corrects for that, except in magnetic, correlated or nearly gapless insulators. The moduli are Hill's means at 0 K. The DFT code relaxes the crystal and each strained cell's atoms, and gives the stresses. Our own scripts combine them and fit the constants.", "caveats": ["Those differ slightly, which adds to the error of any difference between the runs, and can by itself fail a check.", "Two compounds called WB₄ have this group. This is the stoichiometric one, made under high pressure, and a model of the usual one, which is about WB₄.₂, is calculated apart."]}, "notes": ["The DFT code strained the relaxed crystal in HSE06+D3. Its stresses are corrected for a coarse k-mesh by runs of r²SCAN+rVV10. r²SCAN+rVV10 has next to no gap there, so a second coarse mesh checks that correction."], "structure": {"cell": {"a": 2.911, "c": 10.864}, "sites": [["W", "2c", "1/3", "2/3", 0.25], ["B", "4f", "1/3", "2/3", 0.0458], ["B", "4f", "1/3", "2/3", 0.6112]], "relaxed_in": "HSE06+D3", "starting_structure": "a calculated one from the Open Quantum Materials Database"}, "values": {"bulk_modulus_in_HSE06+D3_in_GPa": 331, "shear_modulus_in_HSE06+D3_in_GPa": 252, "Young's_modulus_in_HSE06+D3_in_GPa": 603}, "notes_on_the_results": {"notes": ["Elastic constants in GPa (atoms relaxed under strains of about 2%, x along a and y in the plane of a and b): C₁₁ = 631, C₁₂ = 139, C₁₃ = 103, C₃₃ = 1105, C₄₄ = 197.", "A polycrystal, by Hill's mean: bulk modulus 331 GPa, shear modulus 252 GPa, Young's modulus 603 GPa, Poisson's ratio 0.20.", "With 300 k-points on the coarse mesh in place of 243, the bulk and shear moduli are 331 and 251 GPa, and single strains' stiffnesses move by up to 1%.", "Held at HSE06+D3's lattice and not its own, and with its atoms relaxed, r²SCAN+rVV10 gives a bulk modulus of 347 GPa and a shear modulus of 250 GPa."], "on_the_method": {"caveats": ["With 300 k-points on the coarse mesh in place of 243, the bulk and shear moduli are 331 and 251 GPa, and single strains' stiffnesses move by up to 1%."]}}, "run_times": {"this_calculation": ["r²SCAN+rVV10 relaxation in a fixed cell for the elastic constants, 5 runs (10 atoms, 2,400 k-points): from 16 s (4 steps) to 82 s (6 steps) on 16 vCPUs, summing to 3.3 min.", "HSE06+D3 relaxation in a fixed cell for the elastic constants, 4 runs (10 atoms, 243 k-points): from 39 s (3 steps) to 2.8 min (4 steps) on 16 vCPUs, summing to 6.2 min.", "r²SCAN+rVV10 single point for the elastic constants, 8 runs (10 atoms): from 3 s (243 k-points) to 7 s (300 k-points) on 4 vCPUs, summing to 31 s.", "r²SCAN+rVV10 single point for the elastic constants, 4 runs (10 atoms, 2,400 k-points): 6 to 12 s each on 16 vCPUs, summing to 33 s.", "HSE06+D3 single point for the elastic constants, 4 runs (10 atoms, 300 k-points): 17 to 66 s each on 16 vCPUs, summing to 2.9 min.", "Together these used 3.5 vCPU-hours."]}}